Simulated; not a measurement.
{"formula": "Ba19In9N9", "space_group": "C2/m", "property": "surface energy and work function", "of": {"face": "(0 0 1)", "termination": "half a plane of Ba, with 2 Ba at 0.46 Å beneath it as cut"}, "method": {"name": "r²SCAN+rVV10 on a slab", "program": "dft"}, "notes": ["The cut leaves half of one plane on each side, and a face that ends in a whole plane can have very different values.", "The cut breaks 8.8 Ba–N (2.61 to 3.14 Å) and 4.4 Ba–In (3.84 to 3.88 Å) bonds per nm², for the two new faces together.", "The slab is bare and stoichiometric. A learned potential (PET-OMat) chose its cut and starting positions, from which r²SCAN+rVV10 relaxed it, with its middle held."], "caution": "Some of these results are doubtful; see the notes after them.", "values": {"surface_energy_J_per_m2": null, "work_function_eV": null}, "structure": {"cell": {"a": 57.218, "b": 7.945, "c": 10.031, "beta": 97.13}, "sites": [["Ba", "4g", 0, 0.2301, 0], ["Ba", "4i", 0.0245, 0, 0.3697], ["Ba", "4i", 0.0595, 0, 0.8624], ["Ba", "4i", 0.1151, 0, 0.3198], ["Ba", "4i", 0.1419, 0, 0.6861], ["Ba", "4i", 0.1724, 0, 0.198], ["Ba", "4i", 0.212, 0, 0.6329], ["Ba", "4i", 0.2484, 0, -0.0002], ["Ba", "4i", 0.2865, 0, 0.3559], ["Ba", "8j", 0.0641, 0.2264, 0.1814], ["Ba", "8j", 0.082, 0.2417, 0.5723], ["Ba", "8j", 0.1184, 0.2251, 0.9542], ["Ba", "8j", 0.1909, 0.2386, 0.938], ["Ba", "8j", 0.232, 0.246, 0.32], ["In", "4i", 0.3332, 0, 0.7881], ["In", "4i", 0.3617, 0, 0.3568], ["In", "4i", 0.3815, 0, 0.6734], ["In", "4i", 0.4448, 0, 0.1418], ["In", "4i", 0.4766, 0, 0.6056], ["In", "8j", 0.0227, 0.3112, 0.66], ["In", "8j", 0.1627, 0.3008, 0.4559], ["N", "4i", 0.0294, 0, 0.104], ["N", "4i", 0.0724, 0, 0.3897], ["N", "4i", 0.0932, 0, 0.0813], ["N", "4i", 0.0983, 0, 0.7339], ["N", "4i", 0.1538, 0, 0.939], ["N", "4i", 0.2104, 0, 0.1083], ["N", "4i", 0.2465, 0, 0.4856], ["N", "8j", 0.2275, 0.245, 0.8045]], "relaxed_in": "r²SCAN+rVV10", "starting_structure": "a measured one from the Crystallography Open Database", "slab": {"atoms": 148, "thickness_A": 19.9, "surface_cell": {"a": 7.94, "b": 28.88, "gamma": 82.1}}}, "ground_state": {"method": "r²SCAN+rVV10", "program": "dft", "energy_above_hull_meV_per_atom": 8, "magnetic_order": "none"}, "notes_on_the_results": {"notes": ["More than 3.5 Å below the face, neighbouring atoms move 0.5 Å against each other as the slab relaxes, so it may no longer be a piece of this crystal. So its figures are unreliable, and none is given as a value.", "The remaining notes are on the crystal's structure and ground state.", "Learned potentials relaxed some other structures of this formula and put them higher, and DFT didn't calculate them, so one may still be lower."], "on_the_method": {"known_error": "None applies, since it gives no value."}}, "run_times": {"this_property": ["The learned potential PET-OMat, first guess at the structure, which DFT may not use (74 atoms): 12 s on 4 vCPUs (AMD EPYC).", "The learned potential PET-OMat, screening and relaxations of candidate slabs, 5 runs: from 10 s (at most 112 atoms) to 13 min (at most 200 atoms, 11 faces) on 16 vCPUs (AMD EPYC), summing to 28 min.", "r²SCAN+rVV10 relaxation in a fixed cell, 5 runs (cell with vacuum): from 5.2 min (148 atoms, 6 k-points, 8 steps) to 24 min (148 atoms, 10 k-points, 9 steps) on 16 vCPUs, summing to 50 min.", "r²SCAN+rVV10 relaxation in a fixed cell (148 atoms, 10 k-points, cell with vacuum, 16 steps): 32 min on 32 vCPUs (Intel Xeon).", "r²SCAN+rVV10 single point, 6 runs: from 2.1 min (74 atoms, 42 k-points, cell with vacuum) to 11 min (148 atoms, 14 k-points, cell with vacuum) on 16 vCPUs, summing to 46 min.", "r²SCAN+rVV10 single point, 2 runs (74 atoms): 11 s (110 k-points) and 11 s (126 k-points) on one H100 GPU.", "r²SCAN+rVV10 single point (148 atoms, 14 k-points, cell with vacuum): 8.6 min on 32 vCPUs (Intel Xeon).", "Together these used 55 vCPU-hours and 22 s of an H100.", "These runs were for 6 cuts of its faces together."]}}